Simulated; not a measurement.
{"formula": "MgTiPtZn", "space_group": "F-43m", "property": "Bader charges", "method": {"name": "r²SCAN, with Bader's analysis of the density", "program": "our DFT code", "known_error": "In our tests on over 100 crystals, our DFT code's and VASP's mean charges of an element differed by 0.01 e in the median, and by about 0.3 e at most, in perchlorates, where our DFT code's match a calculation with all the electrons."}, "notes": ["A Bader charge is not an oxidation state: in a salt it's usually smaller, and in an alloy it also counts how the atoms share the space.", "Our own script averages the atoms' charges, and gives any maximum of the density on a bond between two like atoms of a non-metal or metalloid to those atoms.", "The values leave out spin–orbit coupling.", "The remaining notes are on the crystal's structure and ground state.", "In an intermetallic compound, boride, carbide or silicide of a transition metal, the gap in r²SCAN can be too wide as well as too narrow."], "values": {"mean_charges_e": {"Mg": 1.55, "Ti": 1.25, "Pt": -2.53, "Zn": -0.27}, "mean_basin_volumes_Å3": {"Mg": 5.5, "Ti": 11.2, "Pt": 28.3, "Zn": 15.5}}, "structure": {"cell": {"a": 6.234}, "sites": [["Mg", "4a", 0, 0, 0], ["Ti", "4c", 0.25, 0.25, 0.25], ["Pt", "4b", 0.5, 0.5, 0.5], ["Zn", "4d", 0.75, 0.75, 0.75]], "relaxed_in": "r²SCAN", "starting_structure": "a calculated one from the Open Quantum Materials Database"}, "ground_state": {"method": "r²SCAN", "program": "our DFT code", "energy_above_hull_meV_per_atom": 64, "magnetic_order": "none"}, "run_times": {"this_property": ["Our DFT code, r²SCAN single point with Bader charges (4 atoms, 9×9×9 k-mesh): 7 s on 4 vCPUs (Intel Xeon)."]}}